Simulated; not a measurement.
{"formula": "CuGeAsS", "space_group": "R3m", "property": "point defect", "of": {"defect": "S vacancy"}, "method": {"name": "r²SCAN supercell at one k-point, searched from several starting structures in PBEsol, corrected for its size, and set against HSE06's band edges", "program": "VASP 6.6.1, with our DFT code for the band edges and the permittivity, and pydefect 0.10.1 for the correction", "known_error": "Seven anion vacancies' levels were 0.6 eV from measured ones on average; formation energies were 0.5 eV off for Schottky and Frenkel pairs, nearly all in halides, and a like calculation of neutral oxygen vacancies was 0.8 eV off; those tests had no host whose gap r²SCAN closes."}, "notes": ["Charges from +2 to 0 were calculated, in a supercell of 48 atoms whose images lie 10.2 Å apart. There, at one mean-value k-point, away from Γ, VASP relaxed six defect structures with PBEsol, and then, with r²SCAN, the best at each charge that the defect held. A relaxation stops, often at its first step in the second functional, once it is predicted to gain under 4 meV more in the first or 8 meV in the second, and that gain is counted. One that runs out of steps may have up to 50 meV left. The size correction (after Kumagai and Oba) uses a static permittivity of 11.7 to 11.8 by axis, from our DFT code's perturbation theory with r²SCAN. That functional gives this crystal next to no gap, so the permittivity is a rough one, from a coarse k-mesh that avoids the points of high symmetry, and with the response to a field in HSE06.", "The remaining notes are on the crystal's structure and ground state.", "r²SCAN puts Cu's and Ag's filled d levels too high, so such a compound's gap is typically 0.6 to 1.1 eV too narrow, and can close."], "caution": "Some of these results are doubtful; see the notes after them.", "values": {"host_band_gap_eV": 0.39, "stable_charges": [0], "further_charges_may_be_stable": true, "transition_levels": [], "formation_energy_with_fermi_level_at_valence_band_top_eV": {"0": 0.74}, "formation_energy_with_fermi_level_in_mid_gap_eV": 0.74, "growth_for_these_energies": {"favours_the_defect": "most", "chemical_potentials_from_elements_at_0_K_eV": {"S": -0.93}, "in_equilibrium_with": ["elemental Cu", "elemental Ge", "solid CuGe₂As₃ from Alexandria"]}, "opposite_growth": {"chemical_potentials_from_elements_at_0_K_eV": {"S": -0.62}, "in_equilibrium_with": ["solid GeAs₂ from the Materials Project", "solid GeAsS (structure by analogy)", "solid Cu₅Ge₂S₇ (structure by analogy)"], "adds_to_formation_energy_eV": 0.31}}, "structure": {"cell": {"a": 3.843, "c": 18.811}, "sites": [["Cu", "3a", 0, 0, 0], ["Ge", "3a", 0, 0, 0.4823], ["As", "3a", 0, 0, 0.8728], ["S", "3a", 0, 0, 0.3642]], "relaxed_in": "r²SCAN", "starting_structure": "a calculated one from the Alexandria database"}, "ground_state": {"method": "r²SCAN", "program": "our DFT code", "energy_above_hull_meV_per_atom": 0, "magnetic_order": "none"}, "notes_on_the_results": {"notes": ["Aligned by the mean electrostatic potential, HSE06's valence-band top lies 0.51 eV below r²SCAN's, and its conduction-band bottom 0.10 eV below r²SCAN's, whose bands overlap by 0.02 eV with the supercell's settings. Since its bands meet or nearly do, r²SCAN's edges needn't be the same states as HSE06's, so whatever rests on them is rough. Unless it is said below, a deep level stays put while those edges move, so its depth changes by that edge's shift.", "The defect is neutral at every Fermi level, with no level in the gap.", "At a charge of 0, its nearest Ge (at first 2.22 Å away) moves about 0.6 Å inwards, and its 3 nearest Cu (at first 2.29 Å away) move about 0.45 Å outwards.", "No run was made at a negative charge, since the search stops where PBEsol shows no level of the defect's own for more electrons, so such a state isn't ruled out."]}, "run_times": {"this_property": ["Our DFT code, r²SCAN single point, 2 runs (4 atoms): 3 s (108 k-points) and 12 s (2,916 k-points) on 4 vCPUs (AMD EPYC).", "Our DFT code, HSE06 single point with band energies, 3 runs (4 atoms, 196 k-points): from 29 s to 47 s (both of those: bands at 3 k-points) on 16 vCPUs (AMD EPYC), summing to 1.9 min.", "Our DFT code, HSE06 single point (4 atoms, 196 k-points): 29 s on 16 vCPUs (AMD EPYC).", "Our DFT code, r²SCAN single point with band energies (4 atoms, 256 k-points, bands at 4 k-points): 7 s on 4 vCPUs (AMD EPYC).", "Our DFT code, r²SCAN DFPT permittivity and Born charges with their ground state, stopped by an error (4 atoms, 108 k-points): 5 s on 16 vCPUs (AMD EPYC).", "Our DFT code, HSE06 DFPT permittivity and Born charges with their ground state (4 atoms, 108 k-points): 8.4 min on 16 vCPUs (AMD EPYC).", "Our DFT code, r²SCAN DFPT Γ-point phonons with their ground state (4 atoms, 108 k-points): 3.8 min on 4 vCPUs (AMD EPYC).", "pydefect, finite-size charge corrections, 3 runs: 2 s each on 4 vCPUs (AMD EPYC), summing to 6 s.", "Its runs, timed or not, include those on the perfect crystal, and any on an element, but not those behind its hull of competing phases."]}}